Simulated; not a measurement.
{"formula": "CsNaSn2I6", "space_group": "R3", "property": "electric field gradients and quadrupole couplings", "method": {"name": "r²SCAN+rVV10", "program": "dft", "known_error": "In our tests on 74 crystals, 83 quadrupole couplings of various elements lay typically 10% from the measured ones, and within 25% four times in five, though small ones can be far off."}, "notes": ["The gradients are for atoms at rest. Vzz is the tensor's principal value of largest size. A coupling is the size of eQVzz/h, for the isotope's tabulated quadrupole moment Q (Stone, IAEA, INDC(NDS)-0833, 2021). A site's number counts its element's sites in the structure's order.", "Spin–orbit coupling is left out, which can move the gradients at and beside Sn and I. In our tests it moved some heavy elements' by next to nothing, and Bi's in Bi₂Se₃ by over half.", "The remaining notes are on the crystal's structure and ground state.", "The gap of a halide in r²SCAN+rVV10 is typically 25 to 35% too narrow, by our tests.", "With spin–orbit coupling a gap in r²SCAN+rVV10 is usually too narrow, so it needn't be nearer the real one than the gap without."], "structure": {"cell": {"a": 8.351, "c": 21.812}, "sites": [["Cs", "3a", 0, 0, 0], ["Na", "3a", 0, 0, 0.4666], ["Sn", "3a", 0, 0, 0.267], ["Sn", "3a", 0, 0, 0.7781], ["I", "9b", 0.0055, 0.5657, 0.0322], ["I", "9b", 0.0316, 0.3402, 0.861]], "relaxed_in": "r²SCAN+rVV10", "starting_structure": "a calculated one from the Alexandria database"}, "values": {"sites": {"Cs": {"Vzz_1e21_V_per_m2": 4.11, "asymmetry": 0.0, "isotope": "133Cs", "quadrupole_coupling_size_MHz": 0.341, "highest_NQR_line_MHz": 0.073}, "Na": {"Vzz_1e21_V_per_m2": 0.087, "asymmetry": 0.0, "isotope": "23Na", "quadrupole_coupling_size_MHz": 0.219, "highest_NQR_line_MHz": 0.109}, "Sn1": {"Vzz_1e21_V_per_m2": 0.043, "asymmetry": 0.0}, "Sn2": {"Vzz_1e21_V_per_m2": -0.58, "asymmetry": 0.0}, "I1": {"Vzz_1e21_V_per_m2": 37.8, "asymmetry": 0.03, "Vzz_axis": "towards a neighbouring Sn", "isotope": "127I", "quadrupole_coupling_size_MHz": 628, "highest_NQR_line_MHz": 189}, "I2": {"Vzz_1e21_V_per_m2": 30.1, "asymmetry": 0.49, "Vzz_axis": "at 12° to its shortest bond (to Sn)", "isotope": "127I", "quadrupole_coupling_size_MHz": 500, "highest_NQR_line_MHz": 144}}}, "ground_state": {"method": "r²SCAN+rVV10", "program": "dft", "energy_above_hull_meV_per_atom": 54, "magnetic_order": "none"}, "notes_on_the_results": {"notes": ["By Löwdin's projections, I1's p orbital along the axis of Vzz holds 1.57 electrons, and the two across it 1.88 each on average; I2's p orbital along the axis of Vzz holds 1.61 electrons, and the two across it 1.87 each on average. These counts move charge from anions to cations, so they compare only between sites with like neighbours, and to about 0.03 electron. In our tests such counts followed large changes of a gradient, but not always those of about 10%."]}, "run_times": {"this_property": ["r²SCAN+rVV10 single point with electric field gradients (10 atoms, 98 k-points): 50 s on 4 vCPUs (Intel Xeon).", "r²SCAN+rVV10 single point (10 atoms, 98 k-points): 63 s on 4 vCPUs (Intel Xeon).", "Together these used 7.5 vCPU-minutes."]}}